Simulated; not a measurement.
{"formula": "Sc2Cu2In", "space_group": "P4/mbm", "property": "vacancy", "of": {"defect": "In vacancy", "ends_as": "Cu on In's site beside a vacancy of Cu", "charge": 0}, "method": {"name": "r²SCAN supercell, relaxed in a fixed cell", "program": "dft", "known_error": "In 25 pure metals the vacancy's energy was 0.3 eV from the measured one on average and up to 1.1 eV off; no alloy or metallic compound was checked, and of magnetic compounds only two oxides, whose O vacancies were 0.3 and 0.9 eV too high."}, "notes": ["It is in a supercell of 60 atoms that repeats every 10.2 Å.", "In the compound the chemical potential of In is at most its element's, and wherever it is lower, the vacancy costs less by as much."], "values": {"formation_energy_with_its_atom_put_in_its_element_eV": 2.29, "the_same_with_no_atom_moved_eV": 3.04, "element_as": "tetragonal In (space group I4/mmm)", "change_of_net_moment_muB": 0.0}, "structure": {"cell": {"a": 7.209, "c": 3.444}, "sites": [["Sc", "4g", 0.1681, 0.6681, 0], ["Cu", "4h", 0.377, 0.877, 0.5], ["In", "2b", 0, 0, 0.5]], "relaxed_in": "r²SCAN", "starting_structure": "a calculated one from the Materials Project"}, "ground_state": {"method": "r²SCAN", "program": "dft", "energy_above_hull_meV_per_atom": 0, "magnetic_order": "none"}, "notes_on_the_results": {"notes": ["Relaxing moves the nearest atoms: 4 Cu by between 2.65 Å inwards and 0.01 Å outwards; 8 Sc by 0.10 Å inwards on average. That counts only the distance from the site, and the whole move is up to 3.07 Å. One Cu atom moves into the empty site and leaves its own, so the defect is an antisite beside a vacancy of Cu. The distances that shorten by 0.4 Å or more, to under 3.6 Å, are 4 Cu–Sc from 5.40 to 2.97 Å, 1 Cu–Cu from 5.72 to 2.65 Å, 2 Cu–Cu from 4.04 to 2.78 Å and 2 Cu–In from 4.48 to 3.51 Å.", "A learned potential (PET-OMat) gave DFT its first guess. It also pushed the atoms around this vacancy to look for other minima, and the lowest that it reached in that way led DFT to the form that counts. Such a search can miss a still lower one. Also relaxed: the same site from its first guess, 0.64 eV higher (its largest move is In's 0.11 Å). That comparison is only on the relaxation's coarser k-points."]}, "run_times": {"this_property": ["The learned potential PET-OMat, relaxations of a supercell with a vacancy (59 atoms, 1 defect position): 21 s on 16 vCPUs (Intel Xeon).", "r²SCAN relaxation in a fixed cell, 3 runs (3×3×3 k-mesh, 4 steps): from 30 s (59 atoms) to 86 s (60 atoms) on 16 vCPUs (AMD EPYC), summing to 2.9 min.", "r²SCAN single point, 6 runs (59 atoms): from 23 s (3×3×3 k-mesh) to 4.0 min (3×3×3 k-mesh, spin-polarised) on 16 vCPUs (AMD EPYC), summing to 13 min.", "r²SCAN single point, 2 runs (10 atoms): 10 s (162 k-points) and 24 s (768 k-points) on 4 vCPUs (AMD EPYC).", "Together these used 4.5 vCPU-hours.", "Its runs, timed or not, include those on the perfect crystal, but not any shared ones behind its element's energy."]}}